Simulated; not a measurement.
{"formula": "ZrNb", "space_group": "P4/nmm", "property": "Bader charges", "method": {"name": "r²SCAN, with Bader's analysis of the density", "program": "our DFT code", "known_error": "In our tests on over 100 crystals, our DFT code's and VASP's mean charges of an element differed by 0.01 e in the median, and by about 0.3 e at most, in perchlorates, where our DFT code's match a calculation with all the electrons."}, "notes": ["A Bader charge is not an oxidation state: in a salt it's usually smaller, and in an alloy it also counts how the atoms share the space.", "Our own script averages the atoms' charges, and gives any maximum of the density on a bond between two like atoms of a non-metal or metalloid to those atoms.", "Electrons between the atoms, as in an electride, count as an atom's unless the density has a maximum there."], "structure": {"origin_choice": 2, "cell": {"a": 3.379, "c": 7.212}, "sites": [["Zr", "2c", 0.25, 0.25, 0.146], ["Nb", "2c", 0.25, 0.25, 0.5995]], "relaxed_in": "r²SCAN", "starting_structure": "a calculated one from the Alexandria database"}, "values": {"mean_charges_e": {"Zr": 0.45, "Nb": -0.44}, "mean_basin_volumes_Å3": {"Zr": 20.2, "Nb": 21.0}}, "ground_state": {"method": "r²SCAN", "program": "our DFT code", "energy_above_hull_meV_per_atom": 55, "magnetic_order": "none"}, "run_times": {"this_property": ["Our DFT code, r²SCAN single point with Bader charges (4 atoms, 2,560 k-points): 16 s on 4 vCPUs (AMD EPYC)."]}}